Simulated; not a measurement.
{"formula": "Cs2Na3InO4", "space_group": "P2_1/c", "property": "electric field gradients and quadrupole couplings", "method": {"name": "r²SCAN", "program": "dft", "known_error": "In our tests on 74 crystals, 83 quadrupole couplings of various elements lay typically 10% from the measured ones, and within 25% four times in five, though small ones can be far off."}, "notes": ["The gradients are for atoms at rest. Vzz is the tensor's principal value of largest size. A coupling is the size of eQVzz/h, for the isotope's tabulated quadrupole moment Q (Stone, IAEA, INDC(NDS)-0833, 2021). A site's number counts its element's sites in the structure's order.", "Spin–orbit coupling is left out, which can move the gradients at and beside In. In our tests it moved some heavy elements' by next to nothing, and Bi's in Bi₂Se₃ by over half.", "The remaining notes are on the crystal's structure and ground state.", "The gap in r²SCAN is typically 20 to 30% too narrow, by our tests."], "caution": "Some of these results are doubtful; see the notes after them.", "structure": {"cell": {"a": 6.347, "b": 10.177, "c": 12.49, "beta": 111.71}, "sites": [["Cs", "4e", 0.2171, 0.2285, 0.1085], ["Cs", "4e", 0.2226, 0.0025, 0.8642], ["Na", "4e", 0.111, 0.7451, 0.2006], ["Na", "4e", 0.1369, 0.0105, 0.4314], ["Na", "4e", 0.409, 0.5283, 0.7944], ["In", "4e", 0.3982, 0.7158, 0.0641], ["O", "4e", 0.2383, 0.5653, 0.1223], ["O", "4e", 0.2586, 0.1798, 0.3502], ["O", "4e", 0.2791, 0.6896, 0.8865], ["O", "4e", 0.287, 0.6075, 0.6085]], "relaxed_in": "r²SCAN", "starting_structure": "a calculated one from the Materials Project"}, "values": {"sites": {"Cs1": {"Vzz_1e21_V_per_m2": -6.86, "asymmetry": 0.87, "isotope": "133Cs", "quadrupole_coupling_size_MHz": 0.569, "highest_NQR_line_MHz": 0.112}, "Cs2": {"Vzz_1e21_V_per_m2": -10.1, "asymmetry": 0.85, "isotope": "133Cs", "quadrupole_coupling_size_MHz": 0.839, "highest_NQR_line_MHz": 0.166}, "Na1": {"Vzz_1e21_V_per_m2": 1.88, "asymmetry": 0.31, "isotope": "23Na", "quadrupole_coupling_size_MHz": 4.73, "highest_NQR_line_MHz": 2.4}, "Na2": {"Vzz_1e21_V_per_m2": 1.78, "asymmetry": 0.52, "isotope": "23Na", "quadrupole_coupling_size_MHz": 4.47, "highest_NQR_line_MHz": 2.34}, "Na3": {"Vzz_1e21_V_per_m2": 1.81, "asymmetry": 0.72, "isotope": "23Na", "quadrupole_coupling_size_MHz": 4.55, "highest_NQR_line_MHz": 2.46}, "In": {"Vzz_1e21_V_per_m2": 5.21, "asymmetry": 0.22, "Vzz_axis": "towards a neighbouring O", "isotope": "115In", "quadrupole_coupling_size_MHz": 97.3, "highest_NQR_line_MHz": 16.1}, "O1": {"Vzz_1e21_V_per_m2": 5.69, "asymmetry": 0.08, "isotope": "17O", "quadrupole_coupling_size_MHz": 3.52, "highest_NQR_line_MHz": 1.05}, "O2": {"Vzz_1e21_V_per_m2": 6.8, "asymmetry": 0.28, "isotope": "17O", "quadrupole_coupling_size_MHz": 4.21, "highest_NQR_line_MHz": 1.24}, "O3": {"Vzz_1e21_V_per_m2": 6.5, "asymmetry": 0.11, "isotope": "17O", "quadrupole_coupling_size_MHz": 4.02, "highest_NQR_line_MHz": 1.2}, "O4": {"Vzz_1e21_V_per_m2": 7.14, "asymmetry": 0.15, "isotope": "17O", "quadrupole_coupling_size_MHz": 4.42, "highest_NQR_line_MHz": 1.32}}}, "ground_state": {"method": "r²SCAN", "program": "dft", "energy_above_hull_meV_per_atom": 0, "magnetic_order": "none"}, "notes_on_the_results": {"notes": ["By Löwdin's projections, In's p orbital along the axis of Vzz holds 0.45 electrons, and the two across it 0.45 each on average. These counts move charge from anions to cations, so they compare only between sites with like neighbours, and to about 0.03 electron. In our tests an imbalance of under 0.2 electron followed the gradient poorly.", "Where the asymmetry is near 1, Vzz's sign and axis say little."]}, "run_times": {"this_property": ["r²SCAN single point with electric field gradients (40 atoms, 60 k-points): 27 s on 16 vCPUs (Intel Xeon).", "r²SCAN single point (40 atoms, 60 k-points): 38 s on 16 vCPUs (AMD EPYC).", "Together these used 17 vCPU-minutes."]}}